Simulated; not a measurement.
{"step": "Pt(CH3)(Cp)* → Pt(CH3)* + (Cp)*", "abbreviations": {"Cp": "cyclopentadienyl, C5H5"}, "face": "Pt(111)", "about": "Part of a network of reactions for the thermal atomic layer deposition of Pt on itself. The slab was cut from the crystal at rev-vdW-DF2's lattice (a = 3.954 Å), and is 6.8 Å thick, with its lowest 50% of atoms held. In rev-vdW-DF2's tests of this slab with Cl, CO and an adatom, a finer k-mesh than the energies' moved an energy of adsorption by up to 0.02 eV (1.5%), a wider cell (where the site was the same) by 0.03 eV (1.7%), and more held layers by 0.04 eV (2.7%), where the percentages are of those energies' mean size.", "method": "Plane-wave PAW DFT in our DFT code. rev-vdW-DF2 made the structures and vibrations, from starts that learned potentials proposed, and r²SCAN+rVV10, optB88-vdW and RPBE are single points on those structures. optB88-vdW is close kin to rev-vdW-DF2, so their agreement shows little, and RPBE has no dispersion, so it binds large fragments too weakly. A star marks what is adsorbed. Each fragment is alone in its cell on a clean face, where a film that grows is crowded and rough. Energies are electronic, with no zero-point energy unless they say so. The slab is Pt76, with its lowest 38 atoms held, in a cell of 1.29 nm² by 25 Å, with a dipole correction. Its k-mesh is 2×2 shifted for structures and 3×3 shifted for energies, which are extrapolated from a Gaussian smearing of 0.2 eV. Each energy had a search for lower electronic states. rev-vdW-DF2's also tested for a magnet, and the other methods have spin only where it found one. Wavenumbers are with the slab held still, so by the reduced mass the stretch of a bond to one of its atoms is too low, by up to about half where that atom is much the lighter. Reactants and products are each at their lowest found, and apart, from runs that aren't among those timed here. Atoms count as bonded within 1.22 times the sum of their covalent radii plus 0.1 Å, and hollows of different stacking aren't told apart.", "search": "The learned potential PET-MAD began 32 scans, and refined the lowest, which it also tried at 24 other places. Another learned potential climbed from 32 copies of the lowest tops. DFT tried 4 of the lowest paths, and a lower one may exist. Moves between sites and conformers are taken to be faster than the step. One calculator jumped between all these structures, which is the likely cause of any warning on its trajectory's energy.", "known_errors": ["Against 15 barriers of small molecules on Ru, Rh, Ir and NiAl, derived from measurements (three are those of functionals that match molecular beams, one of them RPBE), the mean absolute error was 0.41 eV (46% of the mean size) in rev-vdW-DF2, 0.50 (55%) in r²SCAN+rVV10, 0.35 (39%) in optB88-vdW and 0.16 (18%) in RPBE. On average rev-vdW-DF2 put the 7 from the gas 0.56 eV (77%) too low, the 5 splittings on the surface 0.29 eV (31%) too low and the 3 recombinations 0.28 eV (22%) too high. In rev-vdW-DF2, 29 differences between them of over 0.2 eV (0.87 on average) were 58% off, and 86% had the right sign. So rev-vdW-DF2 missed our pass mark (0.2 eV and 25%, with differences under 50% off and 85% right in sign). RPBE met it. Trends between faces are barely tested. No measured case had a halogen, a precursor or a large ligand, or was on Mo or a silicide.", "In all 26 whole reactions that were checked against tabulated enthalpies (of metal halides, carbonyls and RuO₄), all four methods put the way from the gaseous precursor to the film too far uphill, by a mean 1.6 to 1.9 eV a molecule (47% to 57% of the mean size). Their spread doesn't show this error, and how it's shared among the steps is unknown.", "A random 162 steps were searched again on PET-MAD alone, about three times as hard and from another seed. In rev-vdW-DF2 its top was over 0.1 eV lower (about 14% of a typical barrier) in 24, and that much higher in 11. Only 10 of the lower ones were converged saddles that lead to the products, and those were at most 0.5 eV lower.", "As a test of the program alone, VASP made r²SCAN+rVV10 single points on the same structures for 1099 steps of smaller fragments without spin. Its barriers differed from our DFT code's by a mean 0.004 eV (0.6% of their mean size), and by at most 0.03."], "outcome": "The top is a saddle that was converged on DFT's forces, with a negative curvature along its mode. DFT relaxations from its two sides gave the structures before and after it. Those could stop at 0.05 eV/Å, so either may be a shelf and no true minimum.", "top_above_the_reactants_eV": {"rev-vdW-DF2": 0.41, "r²SCAN+rVV10": 0.47, "optB88-vdW": 0.33, "RPBE": 0.33, "range": "0.14 eV, 36% of their mean size (0.14 eV without RPBE)"}, "reaction_energy_eV": {"rev-vdW-DF2": -0.18, "r²SCAN+rVV10": -0.23, "optB88-vdW": -0.15, "RPBE": -0.22, "range": "0.08 eV, 41% of their mean size (0.08 eV without RPBE)", "signs": "agree"}, "rates": {"about": "By transition-state theory, at kT/h over the highest in free energy of the top and the two sides, with no tunnelling, diffusion or count of equivalent paths. Where two fragments meet, a constant is per site, and is to be multiplied by both coverages. The adsorbate's atoms vibrate harmonically on a rigid slab, with imaginary modes and those under 50 cm⁻¹ raised to that, which understates the entropy of what is loosely bound.", "°C": [200, 300, 400], "forward": {"rev-vdW-DF2_zero_point_change_to_the_top_eV": -0.04, "rev-vdW-DF2_prefactor_over_the_top_at_300_°C_per_s": "2.2e+13", "log10_rate_constant_per_s": {"rev-vdW-DF2": [9.3, 10.1, 10.6], "r²SCAN+rVV10": [8.7, 9.5, 10.2], "optB88-vdW": [10.2, 10.8, 11.2], "RPBE": [10.2, 10.8, 11.2], "range": [1.5, 1.3, 1.0], "range_without_RPBE": [1.5, 1.3, 1.0]}}, "backward": {"rev-vdW-DF2_zero_point_change_to_the_top_eV": -0.02, "rev-vdW-DF2_prefactor_over_the_top_at_300_°C_per_s": "1.2e+13", "log10_rate_constant_per_s": {"rev-vdW-DF2": [6.9, 8.0, 8.8], "r²SCAN+rVV10": [5.7, 7.0, 8.0], "optB88-vdW": [8.1, 9.0, 9.7], "RPBE": [7.3, 8.4, 9.1], "range": [2.4, 2.0, 1.7], "range_without_RPBE": [2.4, 2.0, 1.7]}}}, "in_rev-vdW-DF2": {"apart": {"Pt(CH3)(Cp)*": "Pt to 3 Pt; C to 1 Pt (×4)", "Pt(CH3)*": "Pt to 3 Pt", "(Cp)*": "C to 1 Pt (×5)"}, "along_the_path": {"before": {"eV_against_the_top_on_the_structures_mesh": -0.38, "parting_Pt1–C8_Å": 2.05, "bonded": "Pt to 3 Pt; C to 1 Pt (×4)"}, "top": {"eV_against_the_top_on_the_structures_mesh": 0.0, "parting_Pt1–C8_Å": 3.06, "bonded": "Pt to 3 Pt; C to 1 Pt (×3)"}, "after": {"eV_against_the_top_on_the_structures_mesh": -0.32, "parting_Pt1–C8_Å": 3.25, "bonded": "Pt to 3 Pt; C to 1 Pt (×5)"}}, "at_the_top": {"bonds_to_the_slab_Å": {"Pt1–Pt(s)": [2.53, 2.56, 2.66], "C6–Pt(s)": [2.19], "C12–Pt(s)": [2.17], "C14–Pt(s)": [2.09]}, "own_bonds_Å": {"Pt1–C2": 2.03, "C6–C8": 1.45, "C8–C10": 1.39, "C10–C12": 1.45, "C6–C14": 1.5, "C12–C14": 1.5}, "bader_charge_e": 0.1, "bader_charges_e": {"Pt1": 0.06, "C2": -0.15, "C6": -0.05, "C8": -0.04, "C10": -0.02, "C12": -0.05, "C14": -0.04}, "work_function_eV": {"clean": 5.95, "with_it": 4.94}, "d_band_centre_of_the_bonded_atoms_when_clean_eV": -2.18, "largest_move_of_a_slab_atom_Å": 0.19, "wavenumbers_cm-1": "18 39 73 85 98 104 114 133 157 178 334 367 535 547 618 649 691 732 756 777 849 878 893 898 912 946 1024 1029 1057 1147 1201 1233 1291 1346 1362 1382 1389 2908 2973 2989 3014 3030 3054 3059 3128", "structure_Å": "Pt1 0.00 0.00 1.92; C2 0.26 -0.90 3.72; H3 -0.74 -1.05 4.15; H4 0.77 -1.86 3.58; H5 0.86 -0.25 4.38; C6 1.73 3.77 2.20; H7 1.02 4.54 2.51; C8 1.67 2.43 2.75; H9 0.75 1.98 3.15; C10 2.93 1.85 2.72; H11 3.18 0.84 3.04; C12 3.89 2.80 2.20; H13 4.94 2.78 2.51; C14 3.18 4.11 2.04; H15 3.56 4.95 2.65; Pt(s) 1.64 0.36 -0.01; Pt(s) -0.77 -1.43 -0.02; Pt(s) -1.09 1.53 0.03; Pt(s) 1.16 3.19 0.17; Pt(s) 3.87 2.02 0.17; Pt(s) 3.46 4.79 0.08"}}, "doubts": ["Some of these results are doubtful; see the notes after them."], "notes_on_the_results": {"doubts": ["Pt(CH3)(Cp)* has a ring that lies on the slab, and holds its Pt by only one carbon, so it's well on the way to splitting.", "On a rigid slab the saddle has no imaginary mode, so its lowest one is left out of the rates."]}, "run_times": ["a search for a fragment's poses with the learned potential PET-MAD (91 atoms): 765 s on 16 vCPUs (AMD EPYC).", "a search for a step's saddles with the learned potential PET-MAD (91 atoms): 1,227 s on 16 vCPUs (AMD EPYC).", "rev-vdW-DF2 search for a saddle and its ends in our DFT code, with the learned potential PET-MAD choosing the steps, 2 runs (91 atoms): 2,042 to 5,691 s each on 16 vCPUs (AMD EPYC, Intel Xeon).", "rev-vdW-DF2 relaxation of a slab in our DFT code (76 atoms): 85 s on 16 vCPUs (Intel Xeon).", "rev-vdW-DF2 single point on a slab in our DFT code, with a search for lower electronic states, 3 runs (76 to 91 atoms): 26 to 482 s each on 16 vCPUs (AMD EPYC).", "r²SCAN+rVV10 single point on a slab in our DFT code, with a search for lower electronic states, 2 runs (76 to 91 atoms): 201 to 609 s each on 16 vCPUs (AMD EPYC, Intel Xeon).", "optB88-vdW single point on a slab in our DFT code, with a search for lower electronic states, 2 runs (76 to 91 atoms): 105 to 106 s each on 16 vCPUs (AMD EPYC).", "RPBE single point on a slab in our DFT code, with a search for lower electronic states, 2 runs (76 to 91 atoms): 67 to 88 s each on 16 vCPUs (AMD EPYC, Intel Xeon).", "searches for saddles and their ends with a learned potential, and not DFT (91 atoms): 30 s on one shared H100.", "rev-vdW-DF2 force constants of an adsorbate by finite differences in our DFT code, 3 runs (91 atoms): 834 to 1,445 s each on 16 vCPUs (AMD EPYC, Intel Xeon)."]}